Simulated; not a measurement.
{"formula": "RuPtP", "space_group": "F-43m", "property": "relaxed structure and formation energy", "method": {"name": "r²SCAN", "program": "our DFT code", "known_error": "On compounds other than oxides and halides in our tests, it missed measured formation enthalpies by 0.06 eV per atom and volumes by 1.6% on average. Its competing phases and elements may have used any of our builds. Put on one zero, their energies agreed within 0.13 meV per atom in nine of ten, but about one magnetic run in fifty ended in another state."}, "notes": ["A learned potential took the relaxation's first steps, and DFT finished it. No distortion of lower symmetry was looked for, except any that an order of spins or orbitals brings, so the crystal may be unstable against one.", "The values with spin–orbit coupling rest on a further run, with no atom moved. All the others leave it out. In our tests on six compounds, our DFT code and VASP differed by 0.01 eV per atom on average in the coupling's effect on the formation energy.", "The hull is built from a list of measured and predicted phases of these elements, in the same method. Most of those were relaxed by a learned potential and then loosely by DFT, which in a few left the potential's cell as it was.", "In our tests the cohesive energies of 22 transition metals missed by 0.4 eV per atom on average, and a compound carries its elements' errors in proportion.", "The states at the Fermi level are averaged over about 0.1 eV.", "The formation energy is relative to hcp Ru, fcc Pt and black P (measured enthalpies usually start from red P or else from white P, which lies higher)."], "values": {"formation_energy_eV_per_atom": -0.541, "energy_above_hull_meV_per_atom": 30, "cohesive_energy_eV_per_atom": 5.66, "band_gap_eV": 0.0, "states_at_fermi_level_per_eV_per_atom": 0.32, "unenhanced_sommerfeld_coefficient_mJ_per_K2_per_mol_of_atoms": 0.75, "density_g_per_cm3": 12.57, "volume_Å3_per_atom": 14.41, "magnetic_order": "none", "formation_energy_with_spin_orbit_eV_per_atom": -0.524, "band_gap_with_spin_orbit_eV": 0.0, "states_at_fermi_level_with_spin_orbit_per_eV_per_atom": 0.32, "dimensions_of_bonding": 3, "is_polar": false, "nearest_neighbours_Å": {"Pt–P": 2.41, "Ru–P": 2.41}, "neighbours": {"Ru": "4 P at 2.41 Å and 6 Pt at 2.79 Å [RuP₄ tetrahedron]", "Pt": "4 P at 2.41 Å and 6 Ru at 2.79 Å [PtP₄ tetrahedron]", "P": "4 Ru at 2.41 Å and 4 Pt at 2.41 Å [PRu₄Pt₄ cube]"}, "shortest_distances_of_other_pairs_Å": {"Ru–Ru": 3.94, "Pt–Pt": 3.94}, "lowest_mixture_of_other_formulas": [{"formula": "Ru3P2", "space_group": "P-3m1", "share_of_atoms": 0.521, "formation_energy_eV_per_atom": -0.557, "structure_is_from": "Alexandria"}, {"formula": "Pt5P2", "space_group": "C2/c", "share_of_atoms": 0.438, "formation_energy_eV_per_atom": -0.445, "structure_is_from": "the Materials Project"}, {"formula": "RuPt", "space_group": "P4/nmm", "share_of_atoms": 0.042, "formation_energy_eV_per_atom": -0.037, "structure_is_from": "Alexandria"}], "energy_above_that_mixture_meV_per_atom": -55}, "structure": {"cell": {"a": 5.571}, "sites": [["Ru", "4a", 0, 0, 0], ["Pt", "4b", 0.5, 0.5, 0.5], ["P", "4c", 0.25, 0.25, 0.25]], "relaxed_in": "r²SCAN", "before_relaxation": {"source": "a calculated one from the Alexandria database", "space_group": "F-43m", "cell": {"a": 5.612}, "sites": [["Ru", "4a", 0, 0, 0], ["Pt", "4b", 0.5, 0.5, 0.5], ["P", "4c", 0.25, 0.25, 0.25]]}}, "notes_on_the_results": {"notes": ["Through its 4 P, Ru shares edges with 6 Pt, and corners with 12 Ru (Ru–P–Ru 109°) and 4 Pt. Through its 4 P, Pt shares edges with 6 Ru, and corners with 4 Ru and 12 Pt (Pt–P–Pt 109°).", "The crystal lies 30 meV per atom above another structure of this formula, one built by analogy with a form of MnFeP, in space group Pnma. That structure has a formation energy of −0.572 eV per atom and 14.5 Å³ per atom, and is listed with 12 atoms in its primitive cell. On its own mesh of k-points, that structure's gap is zero in r²SCAN.", "The relaxed crystal is itself among the listed phases, one from Alexandria.", "No lower state came from starting with parallel spins."]}, "run_times": {"relaxation_and_ground_state": ["The learned potential PET-MAD, first guess at the structure, which DFT may not use (3 atoms): 11 s on 4 vCPUs (AMD EPYC).", "Our DFT code, r²SCAN single point, 4 runs (3 atoms): from 5 s (9×9×9 k-mesh, light settings) to 11 s (9×9×9 k-mesh, spin-polarised, light settings) on 4 vCPUs (Intel Xeon), summing to 33 s.", "Our DFT code, r²SCAN relaxation, 2 runs (3 atoms, 4 steps): 10 s (1,024 k-points) and 15 s (17×17×17 k-mesh) on 4 vCPUs (Intel Xeon).", "Our DFT code, r²SCAN single point with band energies (3 atoms, 1,024 k-points, bands at 177 k-points): 9 s on 4 vCPUs (Intel Xeon).", "Our DFT code, r²SCAN single point with density of states (3 atoms, 15×15×15 k-mesh): 15 s on 4 vCPUs (Intel Xeon).", "Our DFT code, r²SCAN+SOC single point with density of states (3 atoms, 15×15×15 k-mesh): 12 s on 16 vCPUs (Intel Xeon).", "Together these used 9.4 vCPU-minutes."]}}